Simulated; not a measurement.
{"formula": "LiAg2In", "space_group": "Fm-3m", "property": "Seebeck coefficient against doping and temperature", "of": {"carriers": "electrons"}, "method": {"name": "Boltzmann equation at a constant relaxation time, on r²SCAN's bands with spin–orbit coupling", "program": "The DFT code and BoltzTraP2 26.3.1", "known_error": "In our tests on six undoped semimetals at 300 K, it had the wrong sign in four, and missed the measured coefficients by 9 to 177 μV/K. In later tests with the DFT code on ScAs and WSi₂, whose bands overlap by over 1 eV, it had the right signs, and missed their small coefficients by up to 7 μV/K. Our only test on a doped crystal whose bands overlap by over 0.1 eV in r²SCAN was Cu₃SbSe₄, which is really a semiconductor, and there it missed measured coefficients by up to 340 μV/K."}, "notes": ["Each mass is that of one parabolic band with as many electrons and the same conductivity or Seebeck coefficient. Those are of the electrons alone, and count the undoped crystal's own among them. The Seebeck mass is null where no such band was found.", "While one sign of carrier conducts, the coefficient depends on how the relaxation time changes with energy, and not on its length. The second set of values has scattering in proportion to the density of states, which in doped crystals missed measurements by more, nearly always falling short, and sometimes had the wrong sign. Among undoped semimetals it had the measured sign in CoSi, NbP, NbAs, TaAs and ScAs, but on r²SCAN's bands not in Fe₂VAl.", "Doping only moves the Fermi level in the static crystal's bands, which is crude at 10²¹ per cm³. Phonon drag and polarons are left out, and whether the crystal can be so doped or so heated isn't calculated."], "caution": "Some of these results are doubtful; see the notes after them.", "values": {"net_doping_per_cm3": [1e+18, 1e+19, 1e+20, 1e+21], "seebeck_coefficient_microvolt_per_K": {"300 K": [0, 0, 0, 0], "600 K": [0, 0, 0, 1], "900 K": [1, 1, 1, 1]}, "seebeck_coefficient_with_scattering_by_density_of_states_microvolt_per_K": {"300 K": [-1, -1, -1, -1], "600 K": [-3, -3, -3, -3], "900 K": [-4, -4, -4, -4]}, "conductivity_over_relaxation_time_1e18_per_ohm_m_s": {"300 K": [1400, 1400, 1400, 1400], "600 K": [1400, 1400, 1400, 1400], "900 K": [1400, 1400, 1400, 1400]}, "undoped_seebeck_coefficient_microvolt_per_K": {"300 K": 0, "600 K": 0, "900 K": 1}, "undoped_seebeck_coefficient_with_scattering_by_density_of_states_microvolt_per_K": {"300 K": -1, "600 K": -3, "900 K": -4}, "undoped_conductivity_over_relaxation_time_1e18_per_ohm_m_s": {"300 K": 1400, "600 K": 1400, "900 K": 1400}, "undoped_carriers_of_each_sign_per_cm3": {"300 K": 1.1e+22, "600 K": 1.1e+22, "900 K": 1.1e+22}, "fermi_level_above_the_conduction_band_bottom_eV": {"300 K": [1.94, 1.94, 1.95, 2.0], "600 K": [1.94, 1.94, 1.95, 2.01], "900 K": [1.94, 1.94, 1.95, 2.01]}, "conductivity_mass_in_electron_masses": {"300 K": [0.63, 0.63, 0.63, 0.64], "600 K": [0.63, 0.63, 0.63, 0.64], "900 K": [0.63, 0.63, 0.63, 0.64]}, "seebeck_mass_in_electron_masses": {"300 K": [null, null, null, null], "600 K": [0.35, 0.35, null, null], "900 K": [0.35, 0.35, 0.35, 0.34]}, "overlap_of_these_bands_eV": 5.75}, "structure": {"cell": {"a": 6.571}, "sites": [["Li", "4a", 0, 0, 0], ["Ag", "8c", 0.25, 0.25, 0.25], ["In", "4b", 0.5, 0.5, 0.5]], "relaxed_in": "r²SCAN", "starting_structure": "a measured one from the Crystallography Open Database"}, "ground_state": {"method": "r²SCAN", "program": "dft", "energy_above_hull_meV_per_atom": 0, "magnetic_order": "none"}, "notes_on_the_results": {"notes": ["The undoped crystal's own electrons and holes change the coefficient by 10 μV/K or more up to 10²¹ per cm³ at 300 K, up to 10²¹ at 600 K and up to 10²¹ at 900 K, and the second set's often at heavier doping and lower temperature too. Those values, of which some even have their sign reversed, hang on the overlap, and on giving electrons and holes the same relaxation time. r²SCAN can close a real gap.", "The bands have an overlap of 5.75 eV, against an overlap of 5.65 eV without spin–orbit coupling. A narrow gap or an overlap can change much with the method, and these results with it.", "Within 0.3 eV of their bottom, the conduction bands have minima at W (6 valleys). Valleys with a barrier of under 15 meV between them count as one.", "BoltzTraP2 interpolated the bands from 650 k-points that symmetry leaves distinct, and misses further points in and around the overlap by about 9 meV.", "If the real crystal has a gap, even HSE06 may leave it too narrow or closed, since the structure was relaxed without one, which can move the bonds that set it.", "The undoped values hang on the overlap, and the coefficient above all on the assumption that electrons and holes have the same relaxation time. At 900 K the two sets disagree even in its sign, so the bands alone don't settle it.", "No doping that was calculated gives the coefficient the carriers' own sign, so they have no power factor."]}, "run_times": {"this_property": ["r²SCAN+SOC single point with band energies (4 atoms, 9×9×9 k-mesh, bands at 29 k-points): 13 s on 4 vCPUs (AMD EPYC).", "r²SCAN+SOC single point with band energies, 3 runs (4 atoms, 9×9×9 k-mesh): from 8 s (bands at 140 k-points) to 15 s (bands at 249 k-points) on 16 vCPUs (AMD EPYC), summing to 36 s.", "BoltzTraP2, band interpolation and Boltzmann transport (4 atoms, 7 bands, 650 irreducible k-points): 30 s on 4 vCPUs (Intel Xeon).", "BoltzTraP2, band interpolation and search for valleys (4 atoms, 7 bands, 650 irreducible k-points): 27 s on 4 vCPUs (Intel Xeon).", "Together these used 14 vCPU-minutes."]}}